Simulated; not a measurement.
{"formula": "CaYGa3O7", "space_group": "Cmm2", "property": "effective masses", "method": {"name": "r²SCAN without spin–orbit coupling or phonons, as the bare bands' conductivity masses, averaged over each edge's carriers at 300 K", "program": "The DFT code and BoltzTraP2 26.3.1", "known_error": "We have no test on bands as narrow as its holes', whose masses depend strongly on the functional, and whose real carriers often hop as small polarons, while in our tests the electrons' masses of 12 semiconductors were 8% off HSE06's."}, "notes": ["A carrier's mass is the harmonic mean over directions.", "The distance to the next band is the least at one k-point, among the states within 0.1 eV of the edge.", "The remaining notes are on the crystal's structure and ground state.", "The gap in r²SCAN is typically 20 to 30% too narrow, by our tests."], "values": {"electron_mass_mₑ": 0.42, "electron_masses_by_direction_mₑ": {"along a": 0.41, "along b": 0.41, "along c": 0.43}, "electron_density_of_states_mass_mₑ": 0.41, "effective_density_of_conduction_states_at_300_K_per_cm3": 6.6e+18, "conduction_bottom_at": "Γ", "distance_to_the_next_conduction_band_eV": 1.65, "hole_mass_mₑ": 3.2, "hole_masses_by_direction_mₑ": {"along b": 1.6, "along a": 4.0, "along c": 14}, "hole_density_of_states_mass_mₑ": 5.1, "effective_density_of_valence_states_at_300_K_per_cm3": 2.9e+20, "valence_top_at": "Γ", "distance_to_the_next_valence_band_eV": 0.0}, "structure": {"cell": {"a": 11.045, "b": 11.114, "c": 5.171}, "sites": [["Ca", "4e", 0, 0.1597, 0], ["Y", "4d", 0.34, 0, 0.0342], ["Ga", "4c", 0.25, 0.25, 0.5185], ["Ga", "4d", 0.1468, 0, 0.4797], ["Ga", "4e", 0, 0.3559, 0.5549], ["O", "2a", 0, 0, 0.3177], ["O", "2b", 0, 0.5, 0.7343], ["O", "4d", 0.1522, 0, 0.8262], ["O", "4e", 0, 0.3708, 0.2077], ["O", "8f", 0.1248, 0.2853, 0.734], ["O", "8f", 0.2253, 0.1222, 0.3011]], "relaxed_in": "r²SCAN", "starting_structure": "a calculated one from the Materials Project"}, "ground_state": {"method": "r²SCAN", "program": "dft", "energy_above_hull_meV_per_atom": 57, "magnetic_order": "none"}, "run_times": {"this_property": ["r²SCAN single point with band energies, 6 runs (24 atoms, 24 k-points): from 17 s (bands at 39 k-points) to 50 s (bands at 320 k-points) on 16 vCPUs (AMD EPYC), summing to 3.5 min.", "BoltzTraP2, band interpolation and Boltzmann transport (24 atoms, 7 bands, 488 irreducible k-points): 11 s on 4 vCPUs (AMD EPYC).", "Together these used 57 vCPU-minutes."]}}